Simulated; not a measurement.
{"formula": "BaMn2P2", "space_group": "I4/mmm", "property": "the elastic constants, and the bulk, shear and Young's moduli", "method": {"name": "small strains, starting from the crystal as relaxed in rev-vdW-DF2", "program": "VASP 6.6.1", "run_in": "rev-vdW-DF2", "as_run": ["VASP strained the relaxed crystal, in rev-vdW-DF2."], "in_general": "The cell is strained slightly along each independent direction, its atoms are relaxed, and the elastic constants are read from the stresses, in the ground state's own method and magnetic order. The moduli are Hill's means for a dense polycrystal at 0 K. They say how a perfect crystal gives at first, and nothing of when it yields or breaks. Our DFT code, VASP or ABINIT gives the forces and stresses, and our own scripts fit the constants to them. Outside our DFT code they also relax the atoms, and they correct VASP's stress for its cutoff."}, "notes": ["VASP strained the relaxed crystal, in rev-vdW-DF2."], "values": {"bulk_modulus_in_GPa": 91, "shear_modulus_in_GPa": 50, "Young's_modulus_in_GPa": 127}, "structure": {"cell": {"a": 3.776, "c": 12.746}, "sites": [["Ba", "2a", 0, 0, 0], ["Mn", "4d", 0, 0.5, 0.25], ["P", "4e", 0, 0, 0.3488]], "relaxed_in": "rev-vdW-DF2", "starting_structure": "a measured one from the Crystallography Open Database"}, "notes_on_the_results": {"notes": ["Elastic constants in GPa (atoms relaxed under strains of about 2%, x along a and y in the plane of a and b): C₁₁ = 150, C₁₂ = 73.1, C₁₃ = 65.7, C₃₃ = 121, C₄₄ = 54.2, C₆₆ = 82.4.", "A polycrystal, by Hill's mean: bulk modulus 91.4 GPa, shear modulus 50.0 GPa, Young's modulus 127 GPa, Poisson's ratio 0.27."]}, "run_times": {"this_calculation": ["The learned potential PET-OMat, finite-difference Hessian to precondition DFT's relaxation, 5 runs (5 atoms): 7 to 9 s each on 4 vCPUs (AMD EPYC), summing to 40 s.", "VASP, rev-vdW-DF2 relaxation in a fixed cell for the elastic constants, 5 runs (5 atoms, 18×18×18 k-mesh, spin-polarised): from 14 min to 2.2 h (both of those: 3 steps) on 16 vCPUs, summing to 6.4 h.", "Together these used 103 vCPU-hours."]}}